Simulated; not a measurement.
{"formula": "Ag3CuS2", "space_group": "I4_1/amd", "property": "orbital make-up of the electronic states", "method": {"name": "r²SCAN, with Löwdin's projections of the states", "program": "our DFT code", "known_error": "In our tests on 61 crystals, our DFT code and VASP agreed within 0.05 eV on a centre and 1 point on a share nine times in ten, but another choice of orbitals often changes a share by 10 to 60% of itself, and typically moves a centre by 0.1 eV, or by 0.3 for an early metal's d and 0.7 for a metal's p."}, "notes": ["Our DFT code projects the states on free atoms' orbitals, made orthogonal by Löwdin's method, and our own script averages over energy, so counts and shares are approximate.", "A shell's centre is the mean energy of the middle 80% of its filled states, over all its element's atoms, and its marks are the means around their 10% and 90% points. Its count includes its share of the bonds, so a formally empty shell has one too.", "Energies are from the valence-band top, and states are counted down to −12 eV, or −17 for S 3p. A shell may have gaps between its marks, so its centre is a mean and needn't be a level. Weight in a distant band can pull a mark far out, and the centre too.", "The shares of the highest filled and the lowest empty state are means over any states that are degenerate with them. Those within 0.3 eV can differ, since a flatter band nearby can outweigh that state.", "The remaining notes are on the crystal's structure and ground state.", "A real form can lie above another if it is made at high pressure or temperature. DFT can also misrank two forms, as r²SCAN puts rutile above anatase, and hcp Co above bcc.", "r²SCAN puts Cu's and Ag's filled d levels too high, so such a compound's gap is typically 0.6 to 1.1 eV too narrow, and can close."], "caution": "Some of these results are doubtful; see the notes after them.", "values": {"filled_shells": {"Ag 4d": {"electrons_per_atom": 9.8, "centre_eV": -4.04, "lower_mark_eV": -5.4, "upper_mark_eV": -2.5}, "Cu 3d": {"electrons_per_atom": 9.7, "centre_eV": -2.49, "lower_mark_eV": -4.1, "upper_mark_eV": -1.5}, "S 3p": {"electrons_per_atom": 4.9, "centre_eV": -3.69, "lower_mark_eV": -6.1, "upper_mark_eV": -0.9}}, "shares_within_0.3_eV_of_the_valence_band_top_percent": {"S 3p": 57, "Ag 4d": 25, "Cu 3d": 12, "the rest": 6}, "shares_within_0.3_eV_of_the_conduction_band_bottom_percent": {"Cu 3d": 20, "S 3p": 13, "Ag 4d": 4, "the rest": 62}, "shares_of_the_highest_filled_state_percent": {"S 3p": 61, "Ag 4d": 28, "Cu 3d": 9, "the rest": 2}, "shares_of_the_lowest_empty_state_percent": {"Cu 3d": 25, "S 3p": 9, "Ag 4d": 4, "the rest": 61}}, "structure": {"origin_choice": 2, "cell": {"a": 8.537, "c": 12.064}, "sites": [["Ag", "8c", 0, 0, 0], ["Ag", "16g", 0.3153, 0.5653, 0.875], ["Cu", "8e", 0, 0.25, 0.2245], ["S", "16h", 0, -0.0023, 0.2131]], "relaxed_in": "r²SCAN", "starting_structure": "a measured one from the Crystallography Open Database"}, "ground_state": {"method": "r²SCAN", "program": "our DFT code", "energy_above_hull_meV_per_atom": 31, "magnetic_order": "none"}, "notes_on_the_results": {"notes": ["The rest of the states lies in shells that aren't named, such as most elements' outer s, or in no orbital, as between the atoms. At the conduction-band bottom it is so large that the named shells are a poor description. Most metals' empty p shells aren't projected on, so their neighbours' counts and shares take in part of that weight.", "The remaining notes are on the crystal's structure and ground state.", "Another structure of this formula, one from the Materials Project in space group I4_1/a, lies 19 meV per atom below the crystal."]}, "run_times": {"this_property": ["Our DFT code, r²SCAN single point with density of states (24 atoms, 5×5×5 k-mesh, 9×9×9 k-mesh for the density of states): 35 s on 16 vCPUs (AMD EPYC)."]}}